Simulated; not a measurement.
{"formula": "Ag2MgTiS4", "space_group": "I-4", "property": "infrared spectrum", "method": {"name": "r²SCAN, from the harmonic vibrations at Γ and the Born charges", "program": "dft", "known_error": "In our tests of r²SCAN on 200 measured infrared and Raman lines of 41 crystals, half of the frequencies were within 1.6% and nine in ten within 7%, soft ones worst, but no intensity was compared with a measurement."}, "notes": ["By symmetry, the optical modes are 3A, seen in Raman spectra alone; and 6B + 6E, seen in both Raman and infrared spectra.", "Only a few kinds of bond are examined in naming a mode's motion, so it may also stretch others.", "The lines are at their harmonic, transverse frequencies. Stability away from Γ wasn't calculated. Intensities are areas, averaged over directions and for a mole of the formula as it's written. A relative one has the largest as 100, and is null where symmetry forbids the line. Brackets give the direction of the field that is absorbed. Only the main shares of the kinetic energy are given.", "The remaining notes are on the crystal's structure and ground state.", "r²SCAN puts Cu's and Ag's filled d levels too high, so such a compound's gap is typically 0.6 to 1.1 eV too narrow, and can close."], "structure": {"cell": {"a": 5.747, "c": 10.998}, "sites": [["Ag", "2a", 0, 0, 0], ["Ag", "2c", 0, 0.5, 0.25], ["Mg", "2b", 0, 0, 0.5], ["Ti", "2d", 0, 0.5, 0.75], ["S", "8g", 0.2212, 0.2632, 0.6307]], "relaxed_in": "r²SCAN", "starting_structure": "a calculated one from the Alexandria database"}, "values": {"infrared_active_lines": 12, "strongest_line_cm-1": 407, "its_intensity_km_per_mol": 1597, "total_intensity_km_per_mol": 3294, "highest_polar_longitudinal_frequency_cm-1": 450, "lines": [{"frequency_cm-1": 35, "symmetry": "E (⊥ c)", "relative_intensity": 0, "raman_active": true, "kinetic_energy": "Ag 81%, S 15%"}, {"frequency_cm-1": 56, "symmetry": "B (∥ c)", "relative_intensity": 0, "raman_active": true, "kinetic_energy": "Ag 91%"}, {"frequency_cm-1": 68, "symmetry": "B (∥ c)", "relative_intensity": 0, "raman_active": true, "kinetic_energy": "Ag 41%, S 26%, Ti 20%"}, {"frequency_cm-1": 96, "symmetry": "E (⊥ c)", "relative_intensity": 2, "raman_active": true, "kinetic_energy": "Ag 38%, S 30%, Ti 20%"}, {"frequency_cm-1": 166, "symmetry": "E (⊥ c)", "relative_intensity": 6, "raman_active": true, "kinetic_energy": "S 51%, Mg 21%, Ag 15%"}, {"frequency_cm-1": 194, "symmetry": "B (∥ c)", "relative_intensity": 2, "raman_active": true, "kinetic_energy": "S 59%, Mg 18%, Ti 16%"}, {"frequency_cm-1": 207, "symmetry": "B (∥ c)", "relative_intensity": 8, "raman_active": true, "kinetic_energy": "S 83%"}, {"frequency_cm-1": 208, "symmetry": "E (⊥ c)", "relative_intensity": 2, "raman_active": true, "kinetic_energy": "S 84%"}, {"frequency_cm-1": 230, "symmetry": "A", "relative_intensity": null, "raman_active": true, "kinetic_energy": "S 100%"}, {"frequency_cm-1": 251, "symmetry": "A", "relative_intensity": null, "raman_active": true, "kinetic_energy": "S 100%"}, {"frequency_cm-1": 322, "symmetry": "E (⊥ c)", "relative_intensity": 27, "raman_active": true, "kinetic_energy": "Mg 59%, S 40%"}, {"frequency_cm-1": 334, "symmetry": "B (∥ c)", "relative_intensity": 18, "raman_active": true, "kinetic_energy": "Mg 54%, S 45%"}, {"frequency_cm-1": 372, "symmetry": "A", "relative_intensity": null, "raman_active": true, "kinetic_energy": "S 100%", "motion": "stretches Ti–S"}, {"frequency_cm-1": 405, "symmetry": "B (∥ c)", "relative_intensity": 41, "raman_active": true, "kinetic_energy": "S 50%, Ti 50%", "motion": "stretches Ti–S"}, {"frequency_cm-1": 407, "symmetry": "E (⊥ c)", "relative_intensity": 100, "raman_active": true, "kinetic_energy": "Ti 51%, S 49%", "motion": "stretches Ti–S"}]}, "ground_state": {"method": "r²SCAN", "program": "dft", "energy_above_hull_meV_per_atom": 27, "magnetic_order": "none"}, "notes_on_the_results": {"notes": ["The Born charges, as means over directions and each element's atoms, are 0.98 for Ag, 2.22 for Mg, 3.52 for Ti and −1.92 for S. A line's dipole needn't follow from the mean Born charges, since their principal values run from 0.61 to 1.17 for Ag and from −3.55 to −0.98 for S."]}, "run_times": {"this_property": ["r²SCAN DFPT Γ-point phonons, permittivity and Born charges with their ground state (8 atoms, 75 k-points, further k-points of its own for the field's response): 39 s on 16 vCPUs (Intel Xeon)."]}}